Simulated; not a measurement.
{"formula": "MgHfPdPt", "space_group": "F-43m", "property": "orbital make-up of the electronic states", "method": {"name": "r²SCAN, with Löwdin's projections of the states", "program": "our DFT code", "known_error": "In our tests on 61 crystals, our DFT code and VASP agreed within 0.05 eV on a centre and 1 point on a share nine times in ten, but another choice of orbitals often changes a share by 10 to 60% of itself, and typically moves a centre by 0.1 eV, or by 0.3 for an early metal's d and 0.7 for a metal's p."}, "notes": ["Our DFT code projects the states on free atoms' orbitals, made orthogonal by Löwdin's method, and our own script averages over energy, so counts and shares are approximate.", "A shell's centre is the mean energy of the middle 80% of its filled states, over all its element's atoms, and its marks are the means around their 10% and 90% points. Its count includes its share of the bonds, so a formally empty shell has one too.", "Energies are from the Fermi level, and states are counted down to −12 eV, or −17 for Hf 5d. A shell may have gaps between its marks, so its centre is a mean and needn't be a level. Weight in a distant band can pull a mark far out, and the centre too.", "Densities of states are of both spins, and are converged to about 5%, except beside narrow peaks and in dips. Those at the Fermi level are averaged over about 0.1 eV, so beside a steep edge they take in its tail.", "The rest of the states lies in shells that aren't named, such as most elements' outer s, or in no orbital, as between the atoms. Most metals' empty p shells aren't projected on, so their neighbours' counts and shares take in part of that weight.", "These states are calculated without spin–orbit coupling, which would split Hf 5d and Pt 5d."], "values": {"filled_shells": {"Hf 5d": {"electrons_per_atom": 3.0, "centre_eV": -3.17, "lower_mark_eV": -5.5, "upper_mark_eV": -0.4}, "Pd 4d": {"electrons_per_atom": 9.3, "centre_eV": -3.7, "lower_mark_eV": -5.1, "upper_mark_eV": -2.3}, "Pt 5d": {"electrons_per_atom": 9.0, "centre_eV": -3.98, "lower_mark_eV": -5.2, "upper_mark_eV": -2.5}}, "states_at_the_fermi_level_per_eV_per_atom": 0.49, "mean_states_per_eV_per_atom_in_ranges_from_the_fermi_level": {"−1.5 to 0 eV": 0.42, "−0.3 to 0 eV": 0.52, "0 to 0.3 eV": 0.48, "0 to 1.5 eV": 0.44}, "shares_at_the_fermi_level_percent": {"Hf 5d": 42, "Pt 5d": 14, "Pd 4d": 12, "the rest": 32}, "states_at_the_fermi_level_per_eV_per_atom_of_its_element": {"Hf 5d": 0.82, "Pd 4d": 0.24, "Pt 5d": 0.27}}, "structure": {"cell": {"a": 6.471}, "sites": [["Mg", "4a", 0, 0, 0], ["Hf", "4b", 0.5, 0.5, 0.5], ["Pd", "4c", 0.25, 0.25, 0.25], ["Pt", "4d", 0.75, 0.75, 0.75]], "relaxed_in": "r²SCAN", "starting_structure": "a calculated one from the Alexandria database"}, "ground_state": {"method": "r²SCAN", "program": "our DFT code", "energy_above_hull_meV_per_atom": 51, "magnetic_order": "none"}, "notes_on_the_results": {"notes": ["Within 1.5 eV of the Fermi level the density of states, per eV and atom and averaged over about 0.1 eV, is highest (0.61) at +0.75 eV. It stays above half of that from −1.03 to +1.13 eV. Within 1.5 eV of the Fermi level it is lowest (0.25) at +1.35 eV."]}, "run_times": {"this_property": ["Our DFT code, r²SCAN single point with density of states (4 atoms, 10×10×10 k-mesh, 18×18×18 k-mesh for the density of states): 21 s on 4 vCPUs (AMD EPYC)."]}}